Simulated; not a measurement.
{"formula": "Cu12GaGe3", "space_group": "P4/mmm", "property": "optical response and colour of a metal", "method": {"name": "r²SCAN", "program": "dft", "known_error": "In our tests on 21 metals, its reflectance near 633 nm missed the measured one by 4 percentage points in the median, but by 19 to 28 in copper, TiN and AuAl₂, and in an earlier test by 38 in VN."}, "notes": ["The spectrum is that of independent particles, without local fields or spin–orbit coupling. The free electrons' damping isn't calculated, but taken as 0.1 eV. The transitions between bands are smeared by 0.1 eV, and their lifetimes, which would smooth peaks and dips, are left out.", "A reflectance is a flat surface's at normal incidence, and the colour is that of its mirror reflection in daylight. They and ε are means over polarisations. The film is free-standing and has that mean ε, and the sunlight is AM1.5G. The sphere is far smaller than the wavelength, and a value for a range is a mean over photon energy.", "r²SCAN puts the filled d bands of Cu too high, so any transitions from them begin too low, in a true metal by some tenths of an eV.", "The lowest plasmon is taken as the first energy at which ε₁ rises through zero with an ε₂ under 2, or under 5 if that zero is sharp. The strongest peak of energy loss can lie far higher. Over 8 eV ε₁ often grazes zero, so the plasmon can be many eV wide, and another zero could have counted. Its energy hasn't been tested against measurement."], "values": {"unscreened_plasma_energy_of_free_electrons_eV": 7.61, "least_unscreened_plasma_energy_over_polarisations_eV": 6.96, "polarisation_of_plasmon_and_onset": "across c", "lowest_plasmon_eV": 16.92, "interband_onset_eV": null, "reflectance_percent": {"450 nm": 45, "550 nm": 78, "633 nm": 87, "650 nm": 87}, "permittivity_at_633_nm": {"ε1": -19, "ε2": 6.5}, "interband_ε2": {"0.5 eV": 62, "0.75 eV": 33, "1 eV": 33, "1.25 eV": 25, "1.5 eV": 17, "2 eV": 5.3, "3 eV": 8.1, "5 eV": 7.1}, "plasmonic_quality_−ε1/ε2_at_633_nm": 2.9, "colour_CIELAB": {"L*": 90, "a*": -1, "b*": 27, "C*": 27}, "sunlight_absorbed_by_an_opaque_piece_percent": 21, "daylight_through_a_10_nm_film_percent": 45, "width_of_hyperbolic_range_eV": 0.0, "absorption_of_a_small_sphere_in_water_um2_per_um3": {"400 to 700 nm": 27, "700 to 1350 nm": 1.7}, "mean_interband_ε2_from_800_to_2500_nm": 32}, "structure": {"cell": {"a": 3.665, "c": 14.671}, "sites": [["Cu", "1a", 0, 0, 0], ["Cu", "1b", 0, 0, 0.5], ["Cu", "2g", 0, 0, 0.2495], ["Cu", "4i", 0, 0.5, 0.1243], ["Cu", "4i", 0, 0.5, 0.3743], ["Ga", "1c", 0.5, 0.5, 0], ["Ge", "1d", 0.5, 0.5, 0.5], ["Ge", "2h", 0.5, 0.5, 0.249]], "relaxed_in": "r²SCAN", "starting_structure": "a calculated one from the Alexandria database"}, "ground_state": {"method": "r²SCAN", "program": "dft", "energy_above_hull_meV_per_atom": 30, "magnetic_order": "none"}, "notes_on_the_results": {"notes": ["The free electrons' plasma energy is 7.61 eV (7.9 across c and 7.0 along c). The plasmon is given for light polarised across c, where the crystal conducts best. That polarisation's ε₁ first rises through zero at 3.32 eV, but with an ε₂ of 9.2 that is too damped to count as a plasmon. The lowest zero that is sharp, or has little loss, is the plasmon at 16.92 eV.", "Up to 8 eV, the mean ε₂ of the transitions between bands has a local peak of 12 at 3.7 eV. For light polarised across c, the ε₂ of the transitions between bands is already over 1 at 0.3 eV, the lowest energy that is looked at, so no onset is given. A clear window, in which it stays under 1 just above the plasmon, is looked for only where the plasmon lies under 5 eV.", "Between 0.5 and 5 eV, a small sphere of it in water absorbs with its most prominent peak at 2.57 eV, where its cross-section for each volume is 45 μm² per μm³ and ε is −4.4 + 5.9i. By 5 eV that cross-section has risen further, to 69. The sphere's plasmon needs ε₁ near −3.5 and a small ε₂."]}, "run_times": {"this_property": ["r²SCAN single point with independent-particle optics (16 atoms, 288 k-points, 209 bands, k·p interpolation between the k-points): 3.8 min on 4 vCPUs (AMD EPYC)."]}}